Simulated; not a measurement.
{"formula": "In2Bi", "space_group": "P6_3/mmc", "property": "surface energy and work function", "of": {"face": "(1 1 -2 0)", "termination": "In2Bi, with In2Bi at 2.75 Å beneath it as cut"}, "method": {"name": "r²SCAN+rVV10 on a slab", "program": "dft", "known_error": "In our r²SCAN tests, work functions were 0.2 eV too low on average and up to 0.7 (37 faces of 16 crystals), and five elements' mean surface energies within 21% of measurement; compounds' are untested."}, "notes": ["The surface stress is rough: in our test on one face of a metal, it went from 0.8 to 1.9 N/m with the mesh and the thickness.", "The cut breaks 19.4 In–Bi (3.17 to 3.56 Å) and 13.0 In–In (3.56 Å) bonds per nm², for the two new faces together.", "The slab is bare and stoichiometric. A learned potential (PET-OMat) chose its cut and starting positions, from which r²SCAN+rVV10 relaxed it. A reconstruction may have been missed, and no other thickness was tried.", "The values leave out spin–orbit coupling."], "caution": "The crystal's structure or ground state is in some doubt; see the notes after the results.", "structure": {"cell": {"a": 5.494, "c": 6.492}, "sites": [["In", "2a", 0, 0, 0], ["In", "2c", "1/3", "2/3", 0.25], ["Bi", "2d", "1/3", "2/3", 0.75]], "relaxed_in": "r²SCAN+rVV10", "starting_structure": "a calculated one from the Materials Project", "slab": {"atoms": 30, "thickness_A": 13.7, "surface_cell": {"a": 6.49, "b": 9.52, "gamma": 90.0}}}, "values": {"surface_energy_J_per_m2": 0.44, "work_function_eV": 4.0, "tensile_surface_stress_averaged_over_directions_N_per_m": 0.8, "outer_atoms_move_out_from_slab_middle_A": {"In": -0.03, "Bi": -0.05}}, "ground_state": {"method": "r²SCAN+rVV10", "program": "dft", "energy_above_hull_meV_per_atom": 48, "magnetic_order": "none"}, "notes_on_the_results": {"notes": ["The remaining notes are on the crystal's structure and ground state.", "Only estimates put some other structures of this formula higher, so one may still be lower. They rest on stored DFT results in the DFT code's r²SCAN, shifted by a fit to the scale of the DFT code's r²SCAN+rVV10. Only the shift depends on structures that a learned potential relaxed."]}, "run_times": {"this_property": ["The learned potential PET-OMat, first guess at the structure, which DFT may not use (6 atoms): 8 s on 4 vCPUs (AMD EPYC).", "The learned potential PET-OMat, screening and relaxations of candidate slabs, 3 runs (at most 112 atoms): from 36 s (1 face) to 2.5 min (13 faces) on 16 vCPUs, summing to 3.8 min.", "r²SCAN+rVV10 relaxation in a fixed cell, 2 runs (cell with vacuum): 2.4 min (30 atoms, 24 k-points, 5 steps) and 3.9 min (18 atoms, 42 k-points, 6 steps) on 4 vCPUs (Intel Xeon).", "r²SCAN+rVV10 relaxation in a fixed cell (36 atoms, 24 k-points, cell with vacuum, 9 steps): 1.7 min on 16 vCPUs (AMD EPYC).", "r²SCAN+rVV10 single point, 2 runs (cell with vacuum): 43 s (30 atoms, 54 k-points) and 46 s (36 atoms, 45 k-points) on 16 vCPUs (AMD EPYC).", "r²SCAN+rVV10 single point, 5 runs: from 18 s (6 atoms, 1,296 k-points) to 90 s (12 atoms, 630 k-points) on 4 vCPUs, summing to 4.1 min.", "r²SCAN+rVV10 relaxation in a fixed cell, 2 runs (cell with vacuum): 12 s (12 atoms, 49 k-points, 4 steps) and 46 s (24 atoms, 28 k-points, 5 steps) on 16 vCPUs (AMD EPYC).", "r²SCAN+rVV10 single point, 2 runs (cell with vacuum): 12 s (12 atoms, 100 k-points) and 47 s (24 atoms, 60 k-points) on 16 vCPUs (AMD EPYC).", "r²SCAN+rVV10 single point (6 atoms, 10×10×10 k-mesh): 16 s on 4 vCPUs (AMD EPYC).", "Together these used 3.1 vCPU-hours.", "These runs were for 5 cuts of its faces together."]}}